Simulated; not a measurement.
{"reaction": "SnMe3(NHEt) → SnMe3(NH2) + C2H4", "what": "Loss of an alkene from NHEt in (ethylamido)trimethyltin, in the gas", "ligands": {"Me": "methyl", "NHEt": "ethylamido", "NH2": "amido"}, "about": "Each species is calculated as one uncharged molecule in vacuum, in its lowest form found, whatever its form in a real solid, liquid or vapour. Molecules are chosen to fill series, and some have never been made.", "series": ["Loss of an alkene from NHEt in MMe3(NHEt), in the gas", "Loss of an alkene from X in SnMe3X, in the gas"], "method": {"program": "The DFT code, in Gaussian basis sets, with all electrons and scalar relativity (X2C).", "structures": "Shapes, conformers and spins were searched with the learned potential OrbMol-v2. The lowest few of each spin were then relaxed in PBE0-D3(BJ), which also gave the harmonic vibrations. That used x2c-TZVPPall on C and H, and the energies' basis on other atoms.", "energies": "Single points on those structures, each with a search for lower electronic states, in x2c-TZVPPall (quadruple zeta from K on) with added diffuse functions, and with no counterpoise correction. Open shells are unrestricted, and so is a singlet where that lowers it. Each species has the spin that is lowest in ωB97M-V, which is the main method. ωB97M(2) is a double hybrid.", "CCSD(T)": "On restricted Hartree–Fock orbitals, in x2c-TZVPPall, plus MP2's change on going to x2c-QZVPPall with added diffuse functions. Hf to Hg instead have cc-pwCVTZ-PP and cc-pwCVQZ-PP, with core potentials. The valence is correlated, with any shells just under it, and the rest is frozen. It isn't extrapolated to a complete basis.", "thermal_terms": "An ideal gas at 1 bar, of rigid rotors with PBE0-D3(BJ)'s unscaled harmonic vibrations. The entropy of modes under about 100 cm⁻¹ is damped by Grimme's formula. Only one conformer counts, so entropies and free energies of floppy molecules are rough. All the methods share these terms, and the spin–orbit shift.", "charges_and_bond_orders": "Intrinsic charges and spin populations come from the DFT code's own form of intrinsic atomic orbitals, and bond orders are Wiberg–Mayer indices in similar orbitals.", "spin_orbit_coupling": "Its shift is that of self-consistent two-component PBE0, in a triple-zeta basis with spin–orbit core potentials on heavy atoms. A light degenerate radical has its first-order lowering instead, and a free F, Cl or Br atom has its hydride's shift plus that lowering (an atom's from the DFT code's built-in PBE atom)."}, "check_against_measurements": "This kind of step is unchecked, as the check had no such case. On 16 measured enthalpies of reductive elimination (of H2, CH4, SiH4 or a halogen, mostly from groups 13 and 14), ωB97M-V is off by a mean of 11 kJ/mol (3.7%), and passes the marks that were set beforehand.", "check_of_the_search": "Of 139 random reactions that were searched again, with 2.5 times the effort and other random starts, 0 of 263 species and 2 of 32 saddles came out over 4 kJ/mol lower. The largest fall in a barrier was 41 kJ/mol (13%). The reaction enthalpies moved by a mean of 0.1 kJ/mol (0.04%). That leaves out 1 whose repeat hadn't ended.", "products_less_reactants": {"enthalpy_at_298_K_kJ_per_mol": {"ωB97M-V": 62.5, "PBE0-D3(BJ)": 76.8, "r²SCAN-D4": 66.7, "ωB97M(2)": 64.3, "CCSD(T)": 59.6}, "agreement": "The 5 values agree on its sign. They span 17 kJ/mol, or 28% of ωB97M-V's.", "its_parts_kJ_per_mol": {"ωB97M-V electronic energy": 74.4, "spin–orbit shift": 0.0, "PBE0-D3(BJ) zero-point energy": -15.6, "heating to 298 K": 3.7}, "PBE0-D3(BJ)_entropy_at_298_K_J_per_mol_K": 160, "ωB97M-V_Gibbs_energy_at_1_bar_kJ_per_mol": {"298 K": 15, "500 K": -19, "700 K": -53}, "D3(BJ)_dispersion's_part_of_PBE0's_value_kJ_per_mol": 11.5}, "barrier": {"path": "One step, in the reactant's spin, in which a hydrogen moves from the alkyl group's second carbon to the ligand's donor atom, whose bond to that group breaks. No other mechanism was searched, and one may be faster.", "search": "It's the lowest found in 24 tries with the learned potential OrbMol-v2, refined in PBE0-D3(BJ). Only the potential's own saddle, which lies close by, was followed downhill to both sides.", "check_against_measurements": "This kind of step is unchecked, as the check had no such case. A check on 9 measured activation energies (of β-hydride elimination from alkyls of B, Al and Ga, and of the decay of SiH4, Si2H6 and GeH4) missed its marks, as only 5 gave a saddle in PBE0. With ωB97M-V added for such saddles, 9 of the same cases give one, and ωB97M-V is off by a mean of 10 kJ/mol (6.3%), and most on Si2H6, whose saddle lies under its products. Its changes between like molecules are 83% off, and too few are clear for a verdict.", "from_the_separate_reactants_to_the_saddle_without_tunnelling": {"enthalpy_at_298_K_kJ_per_mol": {"ωB97M-V": 256.4, "PBE0-D3(BJ)": 246.7, "r²SCAN-D4": 242.3, "ωB97M(2)": 258.7, "CCSD(T)": 257.0}, "agreement": "The 5 values agree on its sign. They span 16 kJ/mol, or 6% of ωB97M-V's.", "its_parts_kJ_per_mol": {"ωB97M-V electronic energy": 273.2, "spin–orbit shift": -0.1, "PBE0-D3(BJ) zero-point energy": -16.6, "heating to 298 K": -0.1}, "PBE0-D3(BJ)_entropy_at_298_K_J_per_mol_K": 0, "ωB97M-V_Gibbs_energy_at_1_bar_kJ_per_mol": {"298 K": 257, "500 K": 257, "700 K": 258}, "D3(BJ)_dispersion's_part_of_PBE0's_value_kJ_per_mol": -0.9}, "saddle_in_PBE0-D3(BJ)": {"imaginary_wavenumber_cm⁻¹": 1180, "breaking": [{"bond": "C–H", "length_Å": 1.688, "order": 0.31}, {"bond": "N–C", "length_Å": 1.549, "order": 0.88}], "forming": [{"bond": "N–H", "length_Å": 1.159, "order": 0.56}], "moving_hydrogen's_intrinsic_charge_e": 0.28, "centre's_intrinsic_charge_e": 1.25, "atoms_Å": "Sn 0.000 0.000 0.000; C -1.857 -1.046 -0.051; H -1.897 -1.788 0.746; H -1.978 -1.549 -1.009; H -2.673 -0.335 0.076; C 0.330 1.066 1.824; H -0.493 1.758 1.998; H 1.262 1.628 1.773; H 0.386 0.369 2.660; C 1.666 -1.214 -0.578; H 1.782 -2.044 0.120; H 1.500 -1.614 -1.578; H 2.581 -0.624 -0.578; C -2.088 1.746 -2.929; C -0.772 1.051 -2.868; N -0.280 1.501 -1.470; H -1.284 2.079 -1.483; H -2.174 2.501 -3.708; H -2.957 1.090 -2.914; H -0.027 1.373 -3.598; H -0.804 -0.044 -2.876; H 0.510 2.142 -1.546"}}, "rates": {"method": "Transition-state theory for this one path, with no tunnelling or recrossing. It's capped where the step or its reverse would outrun the collisions of hard spheres 5 Å across. It's the forward rate alone, in the high-pressure limit, so a small molecule at a reactor's pressure can be far slower, and a surface far faster. The rates aren't checked against measurements, and an error of 10 kJ/mol changes one 8-fold at 300 °C. The methods share their entropies, whose error can be tenfold too, and isn't in the spread.", "200 °C": {"log10_of_the_rate_per_s": {"ωB97M-V": -15.4, "PBE0-D3(BJ)": -14.3, "r²SCAN-D4": -13.8, "ωB97M(2)": -15.6, "CCSD(T)": -15.5}, "spread_across_methods_in_powers_of_ten": 1.8, "in_ωB97M-V": {"set_by": "the saddle", "ΔH_kJ_per_mol": 256, "log10_of_the_prefactor_of_exp(−ΔH/RT)_per_s": 12.9}}, "300 °C": {"log10_of_the_rate_per_s": {"ωB97M-V": -10.4, "PBE0-D3(BJ)": -9.5, "r²SCAN-D4": -9.1, "ωB97M(2)": -10.6, "CCSD(T)": -10.4}, "spread_across_methods_in_powers_of_ten": 1.5, "in_ωB97M-V": {"set_by": "the saddle", "ΔH_kJ_per_mol": 256, "log10_of_the_prefactor_of_exp(−ΔH/RT)_per_s": 13.0}}, "400 °C": {"log10_of_the_rate_per_s": {"ωB97M-V": -6.9, "PBE0-D3(BJ)": -6.1, "r²SCAN-D4": -5.8, "ωB97M(2)": -7.1, "CCSD(T)": -6.9}, "spread_across_methods_in_powers_of_ten": 1.3, "in_ωB97M-V": {"set_by": "the saddle", "ΔH_kJ_per_mol": 256, "log10_of_the_prefactor_of_exp(−ΔH/RT)_per_s": 13.0}}}, "species": [{"species": "SnMe3(NHEt)", "name": "(ethylamido)trimethyltin", "formula": "C5H15NSn", "spin": "singlet", "starts_relaxed": {"by the learned potential": 32, "by DFT, until clearly higher": 3}, "in_PBE0-D3(BJ)": {"bonds_to_the_centre": [{"ligand": "Me", "count": 1, "distances_Å": {"Sn–C": 2.154}, "bond_order": 0.83, "relaxed_force_constant_N_per_m": 204, "ligand's_intrinsic_charge_e": -0.31}, {"ligand": "Me", "count": 2, "distances_Å": {"Sn–C": 2.14}, "bond_order": 0.88, "relaxed_force_constant_N_per_m": 217, "ligand's_intrinsic_charge_e": -0.29}, {"ligand": "NHEt", "count": 1, "distances_Å": {"Sn–N": 2.04}, "bond_order": 0.82, "relaxed_force_constant_N_per_m": 254, "ligand's_intrinsic_charge_e": -0.39}], "angles_degrees": {"C–Sn–C": [110, 111, 113], "C–Sn–N": [104, 105, 113]}, "centre's_charge_e": {"intrinsic": 1.28, "Bader": 1.75}, "dipole_moment_D": 0.79, "highest_filled_level_eV": -6.07, "orbital_gap_eV": 5.69, "zero_point_energy_kJ_per_mol": 498.3, "entropy_at_298_K_J_per_mol_K": 479, "strongest_harmonic_infrared_bands_[cm⁻¹,km/mol]": [[472, 70], [777, 154], [1150, 88], [3003, 67], [3111, 81]], "atoms_Å": "Sn 0.000 0.000 0.000; C -1.938 -0.906 0.253; H -1.942 -1.545 1.137; H -2.190 -1.512 -0.617; H -2.699 -0.134 0.374; C 0.637 0.938 1.815; H -0.080 1.703 2.113; H 1.609 1.406 1.668; H 0.714 0.205 2.618; C 1.397 -1.439 -0.750; H 1.570 -2.224 -0.014; H 1.013 -1.899 -1.661; H 2.343 -0.948 -0.975; C -1.743 1.047 -3.125; C -0.272 1.227 -2.780; N 0.016 1.497 -1.386; H -2.178 0.211 -2.571; H -2.311 1.945 -2.867; H -1.883 0.858 -4.192; H 0.140 2.036 -3.397; H 0.280 0.328 -3.074; H -0.438 2.346 -1.079"}}, {"species": "SnMe3(NH2)", "name": "amidotrimethyltin", "formula": "C3H11NSn", "spin": "singlet", "starts_relaxed": {"by the learned potential": 24, "by DFT, until clearly higher": 2}, "in_PBE0-D3(BJ)": {"bonds_to_the_centre": [{"ligand": "Me", "count": 2, "distances_Å": {"Sn–C": 2.141}, "bond_order": 0.87, "relaxed_force_constant_N_per_m": 217, "ligand's_intrinsic_charge_e": -0.29}, {"ligand": "Me", "count": 1, "distances_Å": {"Sn–C": 2.152}, "bond_order": 0.83, "relaxed_force_constant_N_per_m": 207, "ligand's_intrinsic_charge_e": -0.31}, {"ligand": "NH2", "count": 1, "distances_Å": {"Sn–N": 2.046}, "bond_order": 0.83, "relaxed_force_constant_N_per_m": 249, "ligand's_intrinsic_charge_e": -0.41}], "angles_degrees": {"C–Sn–C": [111, 113], "C–Sn–N": [105, 112]}, "centre's_charge_e": {"intrinsic": 1.3, "Bader": 1.75}, "dipole_moment_D": 1.19, "highest_filled_level_eV": -6.73, "orbital_gap_eV": 6.27, "zero_point_energy_kJ_per_mol": 348.6, "entropy_at_298_K_J_per_mol_K": 420, "strongest_harmonic_infrared_bands_[cm⁻¹,km/mol]": [[532, 184], [780, 138], [835, 32], [3059, 33], [3153, 32]], "atoms_Å": "Sn 0.000 0.000 0.000; C 0.367 1.471 -1.511; H 0.462 0.984 -2.481; H 1.290 2.010 -1.297; H -0.452 2.190 -1.555; C -0.080 0.906 1.950; H -0.915 1.604 2.012; H -0.208 0.139 2.715; H 0.844 1.448 2.150; C -1.759 -1.159 -0.374; H -1.886 -1.914 0.402; H -1.671 -1.658 -1.338; H -2.643 -0.521 -0.384; N 1.546 -1.328 -0.176; H 1.491 -2.108 0.465; H 2.459 -0.909 -0.049"}}, {"species": "C2H4", "name": "ethylene", "formula": "C2H4", "smiles": "C=C", "spin": "singlet"}], "run_times": ["search over shapes, conformers and spins, with the learned potential OrbMol-v2, 3 runs (6 to 22 atoms): 14 to 176 s each on 4 vCPUs (AMD EPYC).", "PBE0-D3(BJ) relaxations and vibrations, in the DFT code, 2 runs (16 to 22 atoms): 135 to 466 s each on 8 vCPUs (AMD EPYC).", "single points in four functionals, with PBE0's charges and bond orders, in the DFT code, 3 runs (16 to 22 atoms): 67 to 160 s each on 8 vCPUs (AMD EPYC).", "PBE0-D3(BJ) relaxations and vibrations, in the DFT code (6 atoms): 10 s on 4 vCPUs (AMD EPYC).", "single points in four functionals, with PBE0's charges and bond orders, in the DFT code (6 atoms): 17 s on 4 vCPUs (AMD EPYC).", "PBE0 single points without and with spin–orbit coupling, in the DFT code, 2 runs (22 atoms): 12 to 17 s each on 8 vCPUs (AMD EPYC).", "CCSD(T) in a triple-zeta basis, and MP2 in a quadruple-zeta one, in the DFT code, 2 runs (22 atoms): 244 to 300 s each on 32 vCPUs (AMD EPYC).", "PBE0 single points without and with spin–orbit coupling, in the DFT code, 2 runs (6 to 16 atoms): 3 to 13 s each on 4 vCPUs (AMD EPYC).", "CCSD(T) in a triple-zeta basis, and MP2 in a quadruple-zeta one, in the DFT code (16 atoms): 81 s on 16 vCPUs (AMD EPYC).", "CCSD(T) in a triple-zeta basis, and MP2 in a quadruple-zeta one, in the DFT code (6 atoms): 5 s on 4 vCPUs (AMD EPYC).", "search for the saddle point, with the learned potential OrbMol-v2 (22 atoms): 431 s on 4 vCPUs (AMD EPYC).", "PBE0-D3(BJ) saddle search and vibrations, in the DFT code (22 atoms): 222 s on 8 vCPUs (AMD EPYC)."]}